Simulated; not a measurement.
{"formula": "C3H10N2TeZn", "space_group": "Pbcm", "property": "surface energy and band edges", "of": {"face": "(1 0 0)", "termination": "H, with CH2 at 1.09 Å beneath it as cut"}, "method": {"name": "r²SCAN+rVV10 on a slab, with HSE06 for the band edges that are marked so", "program": "dft", "known_error": "In our tests on ten faces, ionisation energies were on average 0.4 eV off in HSE06 and 0.8 in r²SCAN, and up to 1.1 and 1.7 too low (MgO), and seven faces' affinities 0.3 and 0.4 eV off on average, and up to 0.9 and 1.2; the surface energy is untested."}, "notes": ["Layers, chains or molecules can stay where the learned potential left them, with forces under the limit, so the outer atoms' moves are unsure.", "The cut isn't flat, but goes round some atoms.", "The cut breaks no bond between nearest neighbours.", "The slab is bare and stoichiometric. A learned potential (PET-OMat) chose its cut and starting positions, from which r²SCAN+rVV10 relaxed it, with its middle held. A reconstruction may have been missed.", "The values leave out spin–orbit coupling.", "The remaining notes are on the crystal's structure and ground state.", "The gap in r²SCAN+rVV10 is typically 20 to 30% too narrow, by our tests."], "values": {"surface_energy_J_per_m2": 0.11, "ionisation_energy_eV": 4.04, "electron_affinity_eV": 0.44, "ionisation_energy_hse06_eV": 4.37, "electron_affinity_hse06_eV": 0.1, "tensile_surface_stress_averaged_over_directions_N_per_m": 0.0, "outer_atoms_move_out_from_slab_middle_A": {"H": 0.03}}, "structure": {"cell": {"a": 9.835, "b": 6.961, "c": 10.195}, "sites": [["N", "8e", 0.2053, 0.0432, 0.108], ["H", "4d", 0.3893, 0.2523, 0.25], ["H", "4d", 0.4812, 0.578, 0.25], ["H", "8e", 0.1765, 0.4966, 0.5151], ["H", "8e", 0.1846, 0.1868, 0.1163], ["H", "8e", 0.3705, 0.6436, 0.6204], ["H", "8e", 0.4078, 0.0752, 0.0399], ["Zn", "4d", 0.0881, 0.9063, 0.25], ["C", "4d", 0.4082, 0.097, 0.25], ["C", "8e", 0.353, 0.0119, 0.1231], ["Te", "4d", 0.154, 0.5469, 0.25]], "relaxed_in": "r²SCAN+rVV10", "starting_structure": "a measured one from the Crystallography Open Database", "slab": {"atoms": 204, "thickness_A": 29.5, "surface_cell": {"a": 6.96, "b": 10.19, "gamma": 90.0}}}, "ground_state": {"method": "r²SCAN+rVV10", "program": "dft", "energy_above_hull_meV_per_atom": 51, "magnetic_order": "none"}, "run_times": {"this_property": ["The learned potential PET-OMat, first guess at the structure, which DFT may not use (68 atoms): 15 s on 4 vCPUs (Intel Xeon).", "The learned potential PET-OMat, screening and relaxations of candidate slabs, 4 runs: from 10 s (at most 128 atoms) to 12 min (at most 200 atoms, 6 faces) on 16 vCPUs (AMD EPYC), summing to 18 min.", "r²SCAN+rVV10 relaxation in a fixed cell, 4 runs (6 k-points, cell with vacuum): from 26 s (204 atoms, 4 steps) to 1.9 min (136 atoms, 5 steps) on 16 vCPUs, summing to 3.6 min.", "r²SCAN+rVV10 single point, 8 runs: from 5 s (68 atoms, 3×3×3 k-mesh) to 62 s (204 atoms, 6 k-points, cell with vacuum) on 16 vCPUs, summing to 2.8 min.", "r²SCAN+rVV10 single point with band energies, 3 runs: from 5 s (68 atoms, 12 k-points, bands at 1 k-point) to 1.7 min (204 atoms, 6 k-points, bands at 14 k-points, cell with vacuum) on 16 vCPUs, summing to 2.5 min.", "HSE06 single point with band energies (68 atoms, 12 k-points, bands at 1 k-point): 13 s on 32 vCPUs (AMD EPYC).", "HSE06 single point, 2 runs (136 atoms, 4 k-points, cell with vacuum): 58 s to 2.1 min each on 16 vCPUs.", "Together these used 8.1 vCPU-hours.", "These runs were for 2 cuts of its faces together."]}}